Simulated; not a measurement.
{"formula": "La2MgTe4", "space_group": "I-42d", "property": "refractive index and optical absorption", "method": {"name": "r²SCAN+rVV10 by independent particles, moved to HSE06's gap, without excitons, local fields, phonons or spin–orbit coupling", "program": "dft", "known_error": "In our tests on 54 crystals with direct gaps over 1.2 eV, it missed the refractive index measured below the gap by 3% on average, while Abbe numbers were about a quarter too high, and absorption near the edge was often only half the measured."}, "notes": ["If p, d or f levels of Te form a band edge, spin–orbit coupling mixes them, which can brighten a weak or forbidden transition, though not one that parity forbids, and can shrink the spread between polarisations. r²SCAN+rVV10 misplaces the f levels of La, so the transitions from or to them are unreliable.", "The onsets share the error of HSE06's gap. In our tests on 150 semiconductors to which it gave 1 to 4 eV, HSE06 missed the measured gap by 0.3 eV on average, and was up to about 1 eV too narrow in ionic ones.", "The remaining notes are on the crystal's structure and ground state.", "The gap in r²SCAN+rVV10 is typically 20 to 30% too narrow, by our tests.", "With spin–orbit coupling a gap in r²SCAN+rVV10 is usually too narrow, so it needn't be nearer the real one than the gap without."], "caution": "Some of these results are doubtful; see the notes after them.", "values": {"refractive_index_at_long_wavelengths": 3.15, "electronic_permittivity": 9.91, "refractive_index_at_589_nm": 3.89, "refractive_index_at_589_nm_by_polarisation": {"across c": 3.91, "along c": 3.84}, "birefringence_at_long_wavelengths": 0.006, "birefringence_at_589_nm": 0.07, "abbe_number": null, "onset_of_direct_absorption_at_1_per_μm_eV": 1.78, "onset_above_band_gap_eV": 0.21, "onset_of_direct_absorption_at_10_per_μm_eV": 2.32, "direct_absorption_at_589_nm_per_μm": 5.1, "efficiency_of_an_ideal_solar_cell_0.5_μm_thick_by_direct_absorption_percent": 23.6}, "structure": {"cell": {"a": 9.357, "c": 10.041}, "sites": [["Mg", "4a", 0, 0, 0], ["La", "8d", 0.379, 0.25, 0.125], ["Te", "16e", 0.0692, 0.1986, 0.3058]], "relaxed_in": "r²SCAN+rVV10", "starting_structure": "a guess, made by putting other elements into a known structure and scaling its cell"}, "ground_state": {"method": "r²SCAN+rVV10", "program": "dft", "energy_above_hull_meV_per_atom": 87, "magnetic_order": "none"}, "notes_on_the_results": {"notes": ["Every transition is moved up by 0.24 eV, which makes the least direct gap 1.57 eV, as in HSE06. That is also its band gap.", "The transition across r²SCAN+rVV10's least direct gap, at Γ, is forbidden or nearly so: its Kane energy 2|p|²/m is under 0.01 eV. The first transition at that point whose mean Kane energy is 1 eV or more lies 0.19 eV higher.", "Some polarisation reaches 1 per μm at 1.76 eV, and at 1.85 eV all of them do, a spread of 0.09 eV. By axis, it is first reached at 1.85 eV across c and 1.76 eV along c.", "Up to 9 eV, the mean ε₂, smoothed by 0.1 eV, has a peak of 14 at 3.4 eV.", "Light of 589 nm lies above the direct gap, so the index there is the real part of a complex one, which we haven't tested and which can change fast with the wavelength. The mean index rises by 0.2815 from 656 to 486 nm, for an Abbe number of 10.3, which doesn't count, since the crystal absorbs at or near those wavelengths.", "Sunlight (AM1.5G) offers 26.4 mA/cm² above the band gap of 1.57 eV, of which a film 500 nm thick on a mirror, with no reflection at its front, absorbs 20.3. With only the radiative loss of a perfect absorber with that gap, a film's efficiency would be 23.6%.", "Spin–orbit coupling, which is left out, narrows the least direct gap by 0.29 eV, and may move the onsets by as much. The absorption at 589 nm could then be much stronger."]}, "run_times": {"this_property": ["HSE06 single point with band energies (14 atoms, 32 k-points, bands at 1 k-point): 34 s on 16 vCPUs (AMD EPYC).", "r²SCAN+rVV10 single point with independent-particle optics (14 atoms, 45 k-points, 221 bands, k·p interpolation between the k-points): 2.2 min on 4 vCPUs (AMD EPYC).", "r²SCAN+rVV10 single point with independent-particle optics (14 atoms, 45 k-points, 1 k-point for the optics, 71 empty bands): 66 s on 4 vCPUs (AMD EPYC).", "Together these used 22 vCPU-minutes."]}}